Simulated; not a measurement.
{"formula": "Bi2PtO4", "space_group": "P4/ncc", "property": "plasma frequency and Fermi velocity", "method": {"name": "r²SCAN", "program": "The DFT code and BoltzTraP2 26.3.1", "known_error": "In our tests on 28 metals, its plasma frequencies missed the measured ones by 13% in the median and were mostly too high, most of all in the magnets Fe and FeSn, at 1.7 and 2.6 times the measured."}, "notes": ["BoltzTraP2 interpolated the bands from 60 irreducible k-points. The sums over the Fermi surface are at 300 K, without spin–orbit coupling. The plasma frequency is Drude's, unscreened. All electrons are taken to have one mean free path λ, which isn't calculated. Correlations that make electrons heavier are left out."], "structure": {"origin_choice": 2, "cell": {"a": 8.732, "c": 5.926}, "sites": [["Bi", "8f", 0.0791, 0.9209, 0.25], ["Pt", "4c", 0.25, 0.25, 0.0816], ["O", "16g", 0.0456, 0.1386, 0.0867]], "relaxed_in": "r²SCAN", "starting_structure": "a calculated one from the Open Quantum Materials Database"}, "values": {"plasma_frequency_eV": 1.57, "rms_fermi_velocity_1e5_m_per_s": 2.97, "resistivity_times_mean_free_path_1e-16_ohm_m2": 63.0, "lowest_plasma_frequency_eV": 1.01, "highest_plasma_frequency_eV": 2.31, "resistivity_times_mean_free_path_along_best_axis_1e-16_ohm_m2": 30.7, "resistivity_times_mean_free_path_along_worst_axis_1e-16_ohm_m2": 133}, "ground_state": {"method": "r²SCAN", "program": "dft", "energy_above_hull_meV_per_atom": 27, "magnetic_order": "none"}, "notes_on_the_results": {"notes": ["The plasma frequency is 1.01 eV in the ab plane and 2.31 along c, with a root mean square of 1.57. On their own k-mesh, these sums have 0.17 states per eV and atom at the Fermi level.", "The resistivity times λ is 133 × 10⁻¹⁶ Ω m² in the ab plane and 30.7 along c, with a harmonic mean of 63.0."]}, "run_times": {"this_property": ["r²SCAN single point with band energies, 3 runs (28 atoms, 175 k-points): from 15 s (bands at 27 k-points) to 56 s (bands at 320 k-points) on 16 vCPUs (AMD EPYC), summing to 96 s.", "BoltzTraP2, band interpolation and Boltzmann transport, 2 runs (28 atoms): 2 s (5 bands, 27 irreducible k-points) and 3 s (6 bands, 60 irreducible k-points) on 4 vCPUs (AMD EPYC).", "Together these used 26 vCPU-minutes."]}}